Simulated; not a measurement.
{"formula": "ScRhCuZn", "space_group": "F-43m", "property": "relaxed structure and formation energy", "method": {"name": "r²SCAN", "program": "dft", "known_error": "On alloys and other crystals with few anions or none in our tests, it missed measured formation enthalpies by 0.05 eV per atom and volumes by 1.5% on average. Its competing phases and elements may have used any of our builds. Put on one zero, their energies agreed within 0.13 meV per atom in nine of ten, but about one magnetic run in fifty ended in another state."}, "notes": ["A learned potential took the relaxation's first steps, and DFT finished it. No distortion of lower symmetry was looked for, except any that an order of spins or orbitals brings, so the crystal may be unstable against one.", "The hull is built from a list of measured and predicted phases of these elements, in the same method. Most of those were relaxed by a learned potential and then loosely by DFT, which in a few left the potential's cell as it was.", "In our tests the cohesive energies of 22 transition metals missed by 0.4 eV per atom on average, and a compound carries its elements' errors in proportion.", "The states at the Fermi level are averaged over about 0.1 eV.", "The formation energy is relative to hcp Sc (ferromagnetic in r²SCAN, unlike the real metal; the moments lower that metal by about 40 meV per Sc atom), fcc Rh, fcc Cu and hcp Zn.", "Our list of phases has no other structure of this formula, so none was compared."], "structure": {"cell": {"a": 6.177}, "sites": [["Sc", "4a", 0, 0, 0], ["Rh", "4c", 0.25, 0.25, 0.25], ["Cu", "4d", 0.75, 0.75, 0.75], ["Zn", "4b", 0.5, 0.5, 0.5]], "relaxed_in": "r²SCAN", "before_relaxation": {"source": "a calculated one from the Open Quantum Materials Database", "space_group": "F-43m", "cell": {"a": 6.231}, "sites": [["Sc", "4a", 0, 0, 0], ["Rh", "4c", 0.25, 0.25, 0.25], ["Cu", "4d", 0.75, 0.75, 0.75], ["Zn", "4b", 0.5, 0.5, 0.5]]}}, "values": {"formation_energy_eV_per_atom": -0.5, "energy_above_hull_meV_per_atom": 107, "cohesive_energy_eV_per_atom": 4.21, "band_gap_eV": 0.0, "states_at_fermi_level_per_eV_per_atom": 0.57, "unenhanced_sommerfeld_coefficient_mJ_per_K2_per_mol_of_atoms": 1.34, "density_g_per_cm3": 7.8, "volume_Å3_per_atom": 14.73, "magnetic_order": "none", "dimensions_of_bonding": 3, "is_polar": false, "nearest_neighbours_Å": {"Rh–Zn": 2.67, "Sc–Cu": 2.67, "Sc–Rh": 2.67}, "neighbours": {"Sc": "4 Rh at 2.67 Å, 4 Cu at 2.67 Å and 6 Zn at 3.09 Å", "Rh": "4 Zn at 2.67 Å, 4 Sc at 2.67 Å and 6 Cu at 3.09 Å", "Cu": "4 Sc at 2.67 Å, 4 Zn at 2.67 Å and 6 Rh at 3.09 Å", "Zn": "4 Rh at 2.67 Å, 4 Cu at 2.67 Å and 6 Sc at 3.09 Å"}, "lowest_mixture_of_other_formulas": [{"formula": "ScRh", "space_group": "Pm-3m", "share_of_atoms": 0.417, "formation_energy_eV_per_atom": -1.075, "structure_is_from": "the Materials Project"}, {"formula": "Cu3Zn", "space_group": "Pm-3m", "share_of_atoms": 0.333, "formation_energy_eV_per_atom": -0.076, "structure_is_by_analogy": true}, {"formula": "ScRhZn4", "space_group": "F-43m", "share_of_atoms": 0.25, "formation_energy_eV_per_atom": -0.537, "structure_is_from": "Alexandria"}], "energy_above_that_mixture_meV_per_atom": 107}, "notes_on_the_results": {"notes": ["No lower state came from starting with parallel or opposed spins."]}, "run_times": {"relaxation_and_ground_state": ["The learned potential PET-MAD, first guess at the structure, which DFT may not use (4 atoms): 10 s on 4 vCPUs (AMD EPYC).", "r²SCAN single point, 7 runs: from 6 s (4 atoms, 8×8×8 k-mesh, light settings) to 32 s (8 atoms, 256 k-points, spin-polarised, light settings) on 4 vCPUs (Intel Xeon), summing to 1.8 min.", "r²SCAN relaxation, 2 runs (4 atoms): 9 s (9×9×9 k-mesh, 4 steps) and 21 s (15×15×15 k-mesh, 5 steps) on 4 vCPUs (Intel Xeon).", "r²SCAN single point with band energies (4 atoms, 9×9×9 k-mesh, bands at 132 k-points): 18 s on 4 vCPUs (Intel Xeon).", "Together these used 11 vCPU-minutes."]}}